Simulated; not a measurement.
{"formula": "PdIn", "space_group": "Cmcm", "property": "optical response and colour of a metal", "method": {"name": "r²SCAN", "program": "dft", "known_error": "In our tests on 21 metals, its reflectance near 633 nm missed the measured one by 4 percentage points in the median, but by 19 to 28 in copper, TiN and AuAl₂, and in an earlier test by 38 in VN."}, "notes": ["The spectrum is that of independent particles, without local fields or spin–orbit coupling. The free electrons' damping isn't calculated, but taken as 0.1 eV. The transitions between bands are smeared by 0.1 eV, and their lifetimes, which would smooth peaks and dips, are left out.", "A reflectance is a flat surface's at normal incidence, and the colour is that of its mirror reflection in daylight. They and ε are means over polarisations. The film is free-standing and has that mean ε, and the sunlight is AM1.5G. The sphere is far smaller than the wavelength, and a value for a range is a mean over photon energy.", "The lowest plasmon is taken as the first energy at which ε₁ rises through zero with an ε₂ under 2, or under 5 if that zero is sharp. The strongest peak of energy loss can lie far higher. Over 8 eV ε₁ often grazes zero, so the plasmon can be many eV wide, and another zero could have counted. Its energy hasn't been tested against measurement."], "caution": "The crystal's structure or ground state is in some doubt; see the notes after the results.", "structure": {"cell": {"a": 3.207, "b": 19.537, "c": 4.577}, "sites": [["Pd", "4c", 0, 0.0646, 0.25], ["Pd", "4c", 0, 0.8266, 0.25], ["In", "4c", 0, 0.4431, 0.25], ["In", "4c", 0, 0.6862, 0.25]], "relaxed_in": "r²SCAN", "starting_structure": "a calculated one from the Alexandria database"}, "values": {"unscreened_plasma_energy_of_free_electrons_eV": 6.94, "least_unscreened_plasma_energy_over_polarisations_eV": 6.51, "polarisation_of_plasmon_and_onset": "along c", "lowest_plasmon_eV": 11.26, "interband_onset_eV": null, "reflectance_percent": {"450 nm": 45, "550 nm": 56, "633 nm": 75, "650 nm": 77}, "permittivity_at_633_nm": {"ε1": -11, "ε2": 6.8}, "interband_ε2": {"0.5 eV": 35, "0.75 eV": 35, "1 eV": 23, "1.25 eV": 17, "1.5 eV": 12, "2 eV": 5.9, "3 eV": 7.5, "5 eV": 7.0}, "plasmonic_quality_−ε1/ε2_at_633_nm": 1.6, "colour_CIELAB": {"L*": 81, "a*": 10, "b*": 14, "C*": 17}, "sunlight_absorbed_by_an_opaque_piece_percent": 28, "daylight_through_a_10_nm_film_percent": 48, "width_of_hyperbolic_range_eV": 0.0, "absorption_of_a_small_sphere_in_water_um2_per_um3": {"400 to 700 nm": 30, "700 to 1350 nm": 3.0}, "mean_interband_ε2_from_800_to_2500_nm": 24}, "ground_state": {"method": "r²SCAN", "program": "dft", "energy_above_hull_meV_per_atom": 52, "magnetic_order": "none"}, "notes_on_the_results": {"notes": ["The free electrons' plasma energy is 6.94 eV (6.5 along a, 6.9 along b and 7.4 along c). The plasmon is given for light polarised along c, where the crystal conducts best. That polarisation's ε₁ first rises through zero at 3.29 eV, but with an ε₂ of 7.7 that is too damped to count as a plasmon. The lowest zero that is sharp, or has little loss, is the plasmon at 11.26 eV.", "Up to 8 eV, the mean ε₂ of the transitions between bands has a local peak of 8.4 at 4.5 eV. For light polarised along c, the ε₂ of the transitions between bands is already over 1 at 0.3 eV, the lowest energy that is looked at, so no onset is given. A clear window, in which it stays under 1 just above the plasmon, is looked for only where the plasmon lies under 5 eV.", "At 633 nm, depending on the polarisation, it reflects 76% along a, 73% along b and 76% along c, a contrast of 3 points.", "The absorption of a small sphere of it in water has no strong, clear peak between 0.5 and 5 eV, but rises to 67 μm² per μm³ by 5 eV. The sphere's plasmon needs ε₁ near −3.5 and a small ε₂.", "From 3.55 eV to 3.77 eV, ε₁ is negative for one polarisation and positive for another, and that is the widest of several such stretches. But to count as hyperbolic it has to be larger in size than ε₂ in both, and no such range is 0.05 eV wide. Within that stretch it comes nearest at 3.68 eV, where ε is 0.61 + 7.7i along a, −0.19 + 7.6i along b and 0.02 + 8.4i along c.", "The remaining notes are on the crystal's structure and ground state.", "Another structure of this formula, one built by analogy with a form of PdAl, in space group P2_13, lies 52 meV per atom below the crystal.", "Another structure of this formula, one from the Materials Project in space group Pm-3m, lies 46 meV per atom below the crystal."]}, "run_times": {"this_property": ["r²SCAN single point with independent-particle optics (8 atoms, 450 k-points, 225-point k-mesh for the optics, 127 bands, k·p interpolation between the k-points): 1.9 min on 4 vCPUs (Intel Xeon)."]}}